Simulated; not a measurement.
{"formula": "Mn2P2O7", "space_group": "P2_1/c", "property": "lattice thermal conductivity", "of": {"temperature_K": 600}, "method": {"name": "the phonons' Boltzmann equation with three-phonon, four-phonon and isotope scattering but none by spins, and wave-like tunnelling between branches, on forces from r²SCAN+U", "program": "The DFT code, phono3py 4.13 and FourPhonon 1.3, with our own scripts for the force constants", "known_error": "In our tests near 300 K, some in PBEsol, crystals that were too anharmonic for this method or had imaginary modes came out at 0.3 to 4 times the measured value."}, "notes": ["The crystal is taken as perfectly ordered, and any mixing of its elements on one kind of site, as in a solid solution, would usually lower the conductivity, and greatly if their masses differ widely.", "The forces are those of the antiferromagnetic state that was calculated, at 0 K. Heat that the spins carry is left out, and so is their scattering of phonons. That scattering would lower the lattice's part, above all where the spins are disordered. In our test at 300 K, MnF₂, MnO and MnTe, and NiO and Fe₂O₃ with a U, came out at 0.7 to 1.4 times their measured conductivities, but Cr₂O₃ at 3.4 times.", "An element's sites are numbered in the order in which the structure lists them.", "Wavevectors q are in the reciprocal axes of the conventional cell.", "The remaining notes are on the crystal's structure and ground state.", "In our tests on oxides of divalent Mn or Ni, the gap in r²SCAN with a U was mostly too narrow, by up to 1.8 eV.", "r²SCAN+U can choose the wrong magnetic order, or give one to a crystal that really has none."], "caution": "Some of these results are doubtful; see the notes after them.", "values": {"conductivity_W_per_m_K": null}, "structure": {"cell": {"a": 4.547, "b": 10.328, "c": 5.407, "beta": 97.12}, "sites": [["Mn", "4e", 0.3975, 0.1534, 0.5899], ["P", "4e", 0.1418, 0.6103, 0.35], ["O", "2a", 0, 0, 0], ["O", "4e", 0.1133, 0.1977, 0.2533], ["O", "4e", 0.2878, 0.5442, 0.1438], ["O", "4e", 0.3703, 0.6781, 0.5357]], "relaxed_in": "r²SCAN+U (U = 1.7 eV on Mn)", "starting_structure": "a calculated one from the Alexandria database"}, "ground_state": {"method": "r²SCAN+U", "program": "dft", "energy_above_hull_meV_per_atom": 0, "magnetic_order": "antiferromagnetic"}, "notes_on_the_results": {"notes": ["The conductivity isn't settled, since the calculation gives its phonons a mean width of 16.0% of their frequencies, counting none as over 100%, which is too wide for the method, whose limit is 8%. That width may be the method's error, since the crystal has stiff bonds, with phonons up to 1207 cm⁻¹, and where such bonds swing, as in a molecular ion, this method can overstate four-phonon scattering. Without four-phonon scattering, whose calculated rates are unsure once they are so high, the mean width would be 6.2%. The fitted force constants give no imaginary phonon.", "The solution itself came to 1.29 W/(m K), as a mean over directions. That and the figures below may be far off, and count as no values. In our tests, crystals that were too anharmonic mostly came out at 0.4 to 0.9 times their measured conductivities, but CuI at 4 times. The force constants were fitted to the forces in 36 randomly displaced supercells, with Born charges found by perturbation theory with PBEsol+U, on the crystal as relaxed in that, with a U of 3.9 eV on Mn.", "By direction, the solution came to 1.19 W/(m K) along a, 1.36 along b and 1.33 along c.", "The heat capacity is 3.14 MJ/(m³ K). In displacements as large as classical thermal motion's, the cubic forces are 19% of the harmonic ones. The strongest bonds set that figure, which says little of a loosely held atom. Over all the modes, most of which carry little heat, the phonons' widths are on average 16.0% of their frequencies, and would be 6.2% without four-phonon scattering. Four-phonon collisions make 35% of the scattering of those that carry the heat.", "Half of the heat is carried by phonons below 98 cm⁻¹, and nine tenths below 538, in a spectrum that reaches 1207 and whose widest gap runs from 714 to 932. Half is carried by free paths of over 0.91 nm, in modes that hold 1.4% of the heat capacity. Half is carried by phonons that are faster than 2.7 km/s, and half by those that live longer than 0.43 ps. These medians follow whichever modes still carry the heat, so more scattering can raise them.", "By frequency, in steps of 200 cm⁻¹ from zero, the shares of the heat are 72, 13, 8, 0, 1 and 6%. By branch, counted from the lowest at each wavevector, the first 6 carry 24, 16, 8, 2, 2 and 2%, and the other 60 together 47%.", "These are the 8 modes with the largest shares of the heat on this mesh of 315 wavevectors, each with its number of equivalent wavevectors, its frequency, speed and lifetime, and their joint share: branch 1 at q = (0, 0, 1/7), ×2, 35 cm⁻¹, 3.9 km/s, 5.5 ps, 4.1%; branch 1 at q = (1/9, 1/5, 0), ×4, 34 cm⁻¹, 3.1 km/s, 5.0 ps, 3.5%; branch 1 at q = (0, 1/5, 0), ×2, 24 cm⁻¹, 3.6 km/s, 7.6 ps, 3.1%; branch 3 at q = (0, 1/5, 0), ×2, 45 cm⁻¹, 6.6 km/s, 2.0 ps, 2.7%; branch 2 at q = (0, 0, 1/7), ×2, 38 cm⁻¹, 4.4 km/s, 2.8 ps, 2.6%; branch 1 at q = (1/9, 0, 0), ×2, 34 cm⁻¹, 4.2 km/s, 2.6 ps, 2.0%; branch 3 at q = (0, 0, 1/7), ×2, 56 cm⁻¹, 5.5 km/s, 1.3 ps, 1.9%; branch 1 at q = (1/9, 0, −1/7), ×2, 33 cm⁻¹, 3.1 km/s, 4.4 ps, 1.8%. The modes nearest Γ also stand for the longer waves that the mesh misses, so their shares, and those of the lowest frequencies, depend on the mesh. The four-phonon rates are sampled at random, so the lifetime and share of a mode that is scattered mostly that way can be far off.", "It would be 42% higher without four-phonon scattering, the same with one isotope of each element, and the same by relaxation times. Tunnelling between modes gives 65% of it, or 0.84 W/(m K), which is left out of the shares of the heat above. Our own correction for the longest sound waves, which phono3py's mesh samples poorly, gives 5% of the conductivity. In grains of 100 nm, whose walls scatter every phonon, it is 1.27 W/(m K), or 98% as much. That includes 0.84 W/(m K) of tunnelling, which was calculated again with the walls' scattering added to the modes' widths. Of the heat in those grains, tunnelling aside, half is carried below 112 cm⁻¹ and nine tenths below 551, and the lowest three branches carry 44%. With tunnelling, the conductivity within such a grain is 1.17 W/(m K) along a, 1.33 along b and 1.30 along c. Tunnelling isn't calculated again for the mean values without four-phonon scattering and with one isotope of each element, but is held at 0.84 W/(m K).", "By the fitted force constants, the lowest optical mode at Γ is 70 cm⁻¹, with 87% of its kinetic energy on O (57% on O1 and 15% on O3); and the lowest mode of the waves that double the cell, at q = (1/2, 1/2, 1/2), is 43 cm⁻¹, with 82% of its kinetic energy on O (51% on O1 and 18% on O3) and 10% on Mn. A mode can be low because its atoms are heavy, so these shares needn't show which atom is held most loosely.", "At 600 K its phonons are strongly damped. Heat then also shifts their frequencies, which is left out, and can change the value by a third or more. The widths and the four-phonon share may be too high, and the conductivity too low, since the crystal has stiff bonds, with phonons up to 1207 cm⁻¹, and where such bonds swing, as in a molecular ion, this method can overstate four-phonon scattering.", "A separate calculation of its harmonic spectrum, by frozen waves, found no imaginary mode at its own wavevectors."]}, "run_times": {"this_property": ["Drawing of randomly displaced supercells: 4 s on 4 vCPUs (AMD EPYC).", "r²SCAN+U single point, 40 runs (spin-polarised): from 11 s (132 atoms, 2 k-points) to 3.0 min (176 atoms, 4 k-points) on 16 vCPUs, summing to 38 min.", "PBEsol+U single point, 2 runs (44 atoms, spin-polarised): 9 s (20 k-points) and 40 s (84 k-points) on 16 vCPUs (Intel Xeon).", "PBEsol+U relaxation (44 atoms, 20 k-points, spin-polarised, 6 steps): 11 s on 16 vCPUs (AMD EPYC).", "PBEsol+U single point with band energies, 2 runs (44 atoms, 84 k-points, spin-polarised): 29 s (bands at 15 k-points) and 60 s (bands at 75 k-points) on 16 vCPUs (AMD EPYC).", "PBEsol+U DFPT permittivity and Born charges with their ground state (44 atoms, 20 k-points, further k-points of its own for the field's response, spin-polarised): 82 s on 16 vCPUs (Intel Xeon).", "phono3py and FourPhonon, phonon Boltzmann transport with three-phonon scattering and randomly sampled four-phonon processes, after a fit of force constants to given forces (22 atoms, 315 three-phonon q-points): 7.0 min on 16 vCPUs (AMD EPYC).", "Together these used 13 vCPU-hours."]}}